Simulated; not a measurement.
{"formula": "Th2O(PO4)2", "space_group": "Cmce", "property": "surface energy and band edges", "of": {"face": "(2 0 1)", "termination": "O (out of ThO), with half a plane of O at 0.58 Å, OP at 0.99 Å, Th (out of ThO) at 1.20 Å and O at 1.45 Å beneath it as cut"}, "method": {"name": "r²SCAN on a slab, with HSE06 for the band edges that are marked so", "program": "dft", "known_error": "In our tests on ten faces, ionisation energies were on average 0.4 eV off in HSE06 and 0.8 in r²SCAN, and up to 1.1 and 1.7 too low (MgO), and seven faces' affinities 0.3 and 0.4 eV off on average, and up to 0.9 and 1.2; the surface energy is untested."}, "notes": ["The band edges are the crystal's own, and leave out the face's states in the gap.", "The cut isn't flat, but goes round some atoms.", "The cut breaks 8.0 Th–O (2.30 to 2.42 Å) bonds per nm², for the two new faces together.", "The slab is bare and stoichiometric. A learned potential (PET-OMat) chose its cut and starting positions, from which r²SCAN relaxed it, with its middle held. A reconstruction may have been missed.", "The values leave out spin–orbit coupling.", "The remaining notes are on the crystal's structure and ground state.", "The gap in r²SCAN is typically 20 to 30% too narrow, by our tests."], "values": {"surface_energy_J_per_m2": 0.8, "ionisation_energy_eV": 7.69, "electron_affinity_eV": 1.93, "ionisation_energy_hse06_eV": 8.51, "electron_affinity_hse06_eV": 1.56, "gap_at_face_eV": 4.17, "filled_surface_states_above_valence_top_eV": 1.22, "empty_surface_states_below_conduction_bottom_eV": 0.36, "tensile_surface_stress_averaged_over_directions_N_per_m": 0.7, "outer_atoms_move_out_from_slab_middle_A": {"O": -0.22}}, "structure": {"cell": {"a": 7.219, "b": 9.266, "c": 12.915}, "sites": [["Th", "8f", 0, 0.2072, 0.0725], ["P", "8f", 0, 0.1104, 0.3595], ["O", "4a", 0, 0, 0], ["O", "8f", 0, 0.0519, 0.6236], ["O", "8f", 0, 0.1462, 0.2448], ["O", "16g", 0.167, 0.1822, 0.416]], "relaxed_in": "r²SCAN", "starting_structure": "a calculated one from the Materials Project", "slab": {"atoms": 130, "thickness_A": 17.4, "surface_cell": {"a": 9.27, "b": 14.19, "gamma": 70.9}}}, "ground_state": {"method": "r²SCAN", "program": "dft", "energy_above_hull_meV_per_atom": 9, "magnetic_order": "none"}, "run_times": {"this_property": ["The learned potential PET-OMat, first guess at the structure, which DFT may not use (26 atoms): 19 s on 4 vCPUs (AMD EPYC).", "The learned potential PET-OMat, screening and relaxations of candidate slabs, 4 runs: from 2.8 min (at most 128 atoms, 1 face) to 13 min (at most 128 atoms, 12 faces) on 16 vCPUs, summing to 26 min.", "r²SCAN relaxation in a fixed cell, 6 runs (cell with vacuum): from 34 s (26 atoms, 9 k-points, 7 steps) to 3.0 min (130 atoms, 4 k-points, 8 steps) on 16 vCPUs (Intel Xeon), summing to 8.0 min.", "r²SCAN single point, 6 runs (cell with vacuum): from 31 s (78 atoms, 2 k-points) to 2.6 min (130 atoms, 9 k-points) on 16 vCPUs (Intel Xeon), summing to 7.0 min.", "r²SCAN single point, 6 runs: from 21 s (26 atoms, 32 k-points) to 53 s (78 atoms, 2 k-points, cell with vacuum) on 4 vCPUs (Intel Xeon), summing to 3.5 min.", "r²SCAN single point with band energies, 3 runs (cell with vacuum): from 82 s (52 atoms, 16 k-points, bands at 24 k-points) to 3.2 min (130 atoms, 9 k-points, bands at 10 k-points) on 16 vCPUs (Intel Xeon), summing to 7.8 min.", "r²SCAN single point with band energies, 2 runs (26 atoms, bands at 1 k-point): 14 s (16 k-points) and 15 s (18 k-points) on 4 vCPUs (Intel Xeon).", "HSE06 single point (26 atoms, 16 k-points): 24 s on 16 vCPUs (AMD EPYC).", "HSE06 single point, 3 runs (cell with vacuum): from 57 s (26 atoms, 9 k-points) to 2.5 min (78 atoms, 2 k-points) on 16 vCPUs, summing to 4.7 min.", "Together these used 15 vCPU-hours.", "These runs were for 3 cuts of its faces together."]}}